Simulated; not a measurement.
{"formula": "AgMgGaF6", "space_group": "P-31c", "property": "elastic stiffness", "method": {"name": "r²SCAN, from the stresses under strains of about 1% with the atoms relaxed, at 0 K", "program": "dft", "known_error": "In our tests of r²SCAN on semiconductors and insulators without moments, the bulk modulus was typically 6% from the measured one (167 crystals), and the shear modulus 4%, mostly too high (57)."}, "notes": ["The constants are the independent ones, in Voigt's notation, with x along a and y in the plane of a and b.", "The first three moduli are a polycrystal's, as Hill's means of Reuss's and Voigt's bounds, and they give the sound speeds and the Debye temperature. The hydrostatic bulk modulus is a single crystal's, in the limit of zero pressure. The minimum conductivity is Cahill's estimate of what vibrations alone would carry in the same solid fully disordered, at high temperature, and isn't the crystal's.", "An elastically stable crystal can still have unstable vibrations.", "The remaining notes are on the crystal's structure and ground state.", "r²SCAN puts Cu's and Ag's filled d levels too high, so such a compound's gap is typically 1 to 2 eV too narrow, and can close."], "values": {"bulk_modulus_GPa": 57.0, "shear_modulus_GPa": 18.9, "young_modulus_GPa": 51.1, "poisson_ratio": 0.35, "elastically_stable": true, "elastic_constants_GPa": {"C11": 118, "C12": 64.9, "C13": 40.2, "C33": 52.0, "C44": 15.0, "C15": 6.2}, "density_g_per_cm3": 4.35, "hydrostatic_bulk_modulus_GPa": 49.7, "bulk_modulus_bounds_GPa": [49.7, 64.2], "shear_modulus_bounds_GPa": [17.0, 20.8], "universal_anisotropy_index": 1.4, "bulk_over_shear_modulus": 3.01, "young_moduli_along_x_y_z_GPa": [68.3, 68.3, 34.3], "linear_compressibilities_along_x_y_z_per_TPa": [1.88, 1.88, 16.3], "longitudinal_sound_speed_km_per_s": 4.35, "transverse_sound_speed_km_per_s": 2.08, "mean_sound_speed_km_per_s": 2.34, "debye_temperature_K": 294, "minimum_lattice_thermal_conductivity_W_per_m_K": 0.84}, "structure": {"cell": {"a": 5.202, "c": 10.284}, "sites": [["Ag", "2b", 0, 0, 0], ["Mg", "2c", "1/3", "2/3", 0.25], ["Ga", "2d", "2/3", "1/3", 0.25], ["F", "12i", 0.0132, 0.3806, 0.6482]], "relaxed_in": "r²SCAN", "starting_structure": "a calculated one from the Alexandria database"}, "ground_state": {"method": "r²SCAN", "program": "dft", "energy_above_hull_meV_per_atom": 28, "magnetic_order": "none"}, "run_times": {"this_property": ["r²SCAN relaxation in a fixed cell for the elastic constants, 5 runs (18 atoms, 108 k-points): from 6 s (1 step) to 20 s (4 steps) on 16 vCPUs (AMD EPYC), summing to 71 s."]}}